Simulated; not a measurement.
{"formula": "Nb2VAuN", "space_group": "P4/mmm", "property": "relaxed structure and formation energy", "method": {"name": "r²SCAN", "program": "our DFT code", "known_error": "On magnetic metals in our tests, it missed measured formation enthalpies by 0.08 eV per atom and volumes by 2% on average. Its competing phases and elements may have used any of our builds. Put on one zero, their energies agreed within 0.13 meV per atom in nine of ten, but about one magnetic run in fifty ended in another state."}, "notes": ["A learned potential took the relaxation's first steps, and DFT finished it. No distortion of lower symmetry was looked for, except any that an order of spins or orbitals brings, so the crystal may be unstable against one.", "The values with spin–orbit coupling rest on a further run, with no atom moved and the spins started along c. All the others leave it out. In our tests on six compounds, our DFT code and VASP differed by 0.01 eV per atom on average in the coupling's effect on the formation energy.", "The hull is built from a list of measured and predicted phases of these elements, in the same method. Most of those were relaxed by a learned potential and then loosely by DFT, which in a few left the potential's cell as it was.", "In our tests the cohesive energies of 22 transition metals missed by 0.4 eV per atom on average, and a compound carries its elements' errors in proportion.", "The states at the Fermi level are averaged over about 0.1 eV.", "The formation energy is relative to bcc Nb, bcc V, fcc Au and N₂ molecules.", "Our list of phases has no other structure of this formula, so none was compared.", "r²SCAN can give a metal moments that are too large, or that the real one lacks, and can choose the wrong order."], "structure": {"cell": {"a": 4.229, "c": 4.052}, "sites": [["Nb", "2e", 0, 0.5, 0.5], ["V", "1a", 0, 0, 0], ["Au", "1c", 0.5, 0.5, 0], ["N", "1b", 0, 0, 0.5]], "relaxed_in": "r²SCAN", "before_relaxation": {"source": "a calculated one from the Alexandria database", "space_group": "P4/mmm", "cell": {"a": 4.322, "c": 3.922}, "sites": [["Nb", "2e", 0, 0.5, 0.5], ["V", "1a", 0, 0, 0], ["Au", "1c", 0.5, 0.5, 0], ["N", "1b", 0, 0, 0.5]]}}, "values": {"formation_energy_eV_per_atom": -0.651, "energy_above_hull_meV_per_atom": 67, "cohesive_energy_eV_per_atom": 5.8, "band_gap_eV": 0.0, "states_at_fermi_level_per_eV_per_atom": 0.83, "unenhanced_sommerfeld_coefficient_mJ_per_K2_per_mol_of_atoms": 1.97, "density_g_per_cm3": 10.26, "volume_Å3_per_atom": 14.5, "magnetic_order": "antiferromagnetic", "kind_of_order_is_decided_in_this_method": true, "net_moment_μB_per_formula_unit": 0.0, "formation_energy_with_spin_orbit_eV_per_atom": -0.671, "band_gap_with_spin_orbit_eV": 0.0, "states_at_fermi_level_with_spin_orbit_per_eV_per_atom": 0.83, "dimensions_of_bonding": 3, "is_polar": false, "nearest_neighbours_Å": {"V–N": 2.03, "Nb–N": 2.11, "Nb–Au": 2.93}, "neighbours": {"Nb": "2 N at 2.11 Å (180° apart), 4 V at 2.93 Å, 4 Au at 2.93 Å and 4 Nb at 2.99 Å", "V": "2 N at 2.03 Å (180° apart), 8 Nb at 2.93 Å and 4 Au at 2.99 Å", "Au": "8 Nb at 2.93 Å and 4 V at 2.99 Å [cuboctahedron]", "N": "2 V at 2.03 Å and 4 Nb at 2.11 Å [NV₂Nb₄ octahedron]"}, "lowest_mixture_of_other_formulas": [{"formula": "Nb2N", "space_group": "P-31m", "share_of_atoms": 0.3, "formation_energy_eV_per_atom": -1.052, "structure_is_from": "the Materials Project"}, {"formula": "V2N", "space_group": "P-31m", "share_of_atoms": 0.3, "formation_energy_eV_per_atom": -1.094, "structure_is_from": "the Materials Project"}, {"formula": "Nb3Au2", "space_group": "I4/mmm", "share_of_atoms": 0.25, "formation_energy_eV_per_atom": -0.193, "structure_is_from": "the Materials Project"}, {"formula": "NbAu2", "space_group": "P6/mmm", "share_of_atoms": 0.15, "formation_energy_eV_per_atom": -0.168, "structure_is_from": "the Materials Project"}], "energy_above_that_mixture_meV_per_atom": 67}, "run_times": {"relaxation_and_ground_state": ["The learned potential PET-OMat, first guess at the structure, which DFT may not use (5 atoms): 7 s on 4 vCPUs (AMD EPYC).", "Our DFT code, r²SCAN single point, 10 runs: from 6 s (5 atoms, 432 k-points, light settings) to 65 s (10 atoms, 576 k-points, spin-polarised) on 4 vCPUs, summing to 3.1 min.", "Our DFT code, r²SCAN relaxation, 2 runs (5 atoms): 8 s (500 k-points, 6 steps) and 72 s (504 k-points, spin-polarised, 8 steps) on 4 vCPUs.", "Our DFT code, r²SCAN relaxation, 3 runs (spin-polarised): from 6 s (5 atoms, 1,152 k-points, 4 steps) to 13 s (10 atoms, 294 k-points, 5 steps) on 16 vCPUs, summing to 29 s.", "Our DFT code, r²SCAN single point with band energies (10 atoms, 576 k-points, bands at 160 k-points, spin-polarised): 23 s on 16 vCPUs (Intel Xeon).", "Our DFT code, r²SCAN single point with density of states (10 atoms, 128 k-points, 1,024-point k-mesh for the density of states, spin-polarised): 16 s on 16 vCPUs (Intel Xeon).", "Our DFT code, r²SCAN+SOC single point with density of states (10 atoms, 128 k-points, 1,024-point k-mesh for the density of states): 51 s on 16 vCPUs (Intel Xeon).", "Together these used 50 vCPU-minutes."]}}